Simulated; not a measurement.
{"series": "Scattering at Al3Y(0001), under a thin layer or a sheet", "what_changes": "the layer", "about": "These values are gathered from the members' own records, and the series may have further members that aren't given here. A pair of members is compared in the methods that have both. The methods disagree on it if two put it in opposite orders, each by more than any stated margin, and it's otherwise too close to tell if one is within that margin. Signs are counted likewise. A percentage is null where the mean size is within the margin. Agreement between methods doesn't show that they're right.", "quantities": [{"quantity": "drift_lost", "methods_and_checks": ["Plane-wave PAW DFT in the DFT code gave the probabilities with which the face reflects each Bloch state at the Fermi level of a half-infinite crystal into each other one. Boltzmann's equation then gave what that costs a current along the face, with the crystal's own band velocities and one mean free path for all states. Nothing is fitted. Structures were relaxed in r²SCAN (with rVV10 under a sheet), in cells about 1 nm wide, but for steps and ordered layers. A learned potential first relaxed any defects and roughness, and annealed or melted any cover that was laid at random, which may have ordered. All methods share those structures. Faces and their endings were chosen by their geometry, and not by their energies. drift_lost is 0 for a face that keeps every electron's velocity along it, and 1 for a diffuse one, and it passes 1 where electrons are turned back. One minus it is the specularity that gives a thick film the same resistivity under Fuchs' boundary condition on this crystal's own Fermi surface. That isn't the one that the free-electron formula would fit, nor the share that keeps its wavevector. The added resistivity times the thickness is for one such face on a film that is much thicker than the mean free path, and doesn't depend on that path. Both are means over the current's directions in the face, unless one is named. A point defect's cross-section is the rise in drift_lost over the flat bare face's, times the area for each defect. The atoms are frozen. Left out are roughness on scales beyond the cell, any conduction by surface states or by a covering layer itself, collisions while an electron lingers at the face, and a thin film's own quantised bands. This method missed its lab check. The main method differed from 14 measured rises in resistivity of thin single-crystal films, of 6 elemental metals, by a factor of 1.8 on average (all too low), with a guessed roughness or cover and the other face diffuse. In the one magnet it was over fourfold too low. It differed from 12 measured effects of covering or roughening a face by a factor of 2.0 on average, and on differences between one metal's covers did hardly better than predicting none. Nearly all of those measurements are from one laboratory. No compound has a firm check. Earlier calculations of scattering at faces missed too. For adsorbates in eight small cells, a cutoff of 570 eV, a thicker slab and a denser self-consistent mesh each moved drift_lost by at most 1.5%, four times the summed k-points by at most 3% (but one bare face's by 7%), and a deeper and finer relaxation by at most 6%. Cells 1.5 times as wide moved it by at most 3% for four rough faces and by +13% for an oxidised one, and raised four lone adsorbates' cross-sections by 0 to 23%. A smearing of 0.2 eV can itself change a face's reflections. Quantum wave packets, in tight-binding models fitted to DFT, were run on wide unrelaxed films 4 to 10 nm thick, with a lifetime of 15 fs. Their rise over the bulk's resistivity was the following multiple of this model's for the same finite film: 1.07 to 1.4 for rough Cu(111) and Cu(100), 1.4 to 1.6 for rough Rh(111), 1.6 to 2.4 for rough Mo(100), 0.8 to 0.9 for flat Cu(111), 1.2 to 1.3 for flat Rh(111), and 1.6 to 1.9 for flat Mo(100). On flat Cu(100) they gave a rise of 2 to 4%, where this model gives under 0.5%."], "members": [{"member": "flat and bare", "r²SCAN": 0.336, "PBEsol": 0.335, "LAK": 0.323}, {"member": "a thin quenched layer of Al2O3", "r²SCAN": 0.804, "PBEsol": 0.816, "LAK": 0.791}, {"member": "a thin quenched layer of SiO2", "r²SCAN": 0.743, "PBEsol": 0.758, "LAK": 0.73}, {"member": "a thin quenched layer of TiN", "note": "So thin a layer of TiN can crystallise as it cools, and its scattering then hangs on how its count of atoms fits the cell. Sample 1 of the layer is at least partly crystalline: in its most ordered slice of 16 heavy atoms, the strongest Bragg peak off the normal is 0.91 of the way from that of random places to a lattice's. Sample 2 of the layer is at least partly crystalline: in its most ordered slice of 16 heavy atoms, the strongest Bragg peak off the normal is 0.95 of the way from that of random places to a lattice's. Its two samples' drift_lost differs by 0.07.", "r²SCAN": 0.72, "PBEsol": 0.73, "LAK": 0.708}], "agreement": {"margin": 0.02, "all methods": {"on_each_member's_sign": {"agree": 4, "disagree": 0}, "on_each_pair's_order": {"agree": 6, "disagree": 0}}, "PBEsol against r²SCAN": {"on_each_member's_sign": {"agree": 4, "disagree": 0}, "on_each_pair's_order": {"agree": 6, "disagree": 0}, "mean_difference": 0.009, "mean_absolute_difference_as_percent_of_the_mean_size": 1.5, "mean_absolute_difference_in_changes_between_members_as_percent_of_their_mean_size": 3.5}, "LAK against r²SCAN": {"on_each_member's_sign": {"agree": 4, "disagree": 0}, "on_each_pair's_order": {"agree": 6, "disagree": 0}, "mean_difference": -0.0128, "mean_absolute_difference_as_percent_of_the_mean_size": 2.0, "mean_absolute_difference_in_changes_between_members_as_percent_of_their_mean_size": 0.2}}}]}